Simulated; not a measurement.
{"material": "amorphous Si₀.₉Mg₀.₁O₁.₁₆N₀.₅ on GaN", "family": "amorphous insulators on GaN and silicon carbide", "design": {"channel": "GaN", "host": "Si", "guest": "Mg", "share": 0.1, "nitrogen": 0.3}, "what": "one periodic stack of amorphous Si₀.₉Mg₀.₁O₁.₁₆N₀.₅ and GaN(0001), with two interfaces", "formula": "Ga120Mg5H18N146O63Si44", "method": "Quenched from the melt with the learned potential PET-MAD, and partly relaxed in r²SCAN with the channel's inner planes held. The barriers use this stack's line-up, HSE06 edges for the channel, and dielectric-dependent PBE0 edges for the vibrating glass. The channel is two mirrored halves, whose backs are capped with hydrogen and face each other across a gap.", "check_against_measurements": {"summary": "Barriers for holes were compared with 18 photoemission values from three groups, mostly of simple oxides on GaN. A change of insulator within one group's values was 0.63 eV off, against 1.03 eV for predicting no change, but among the metal oxides alone it was hardly better than predicting no change. Barriers for electrons failed the same check (1.6 eV off, no better than no change), and oxynitrides, the interface's own dipole and the other properties are unchecked.", "properties": {"barrier for holes": {"bar": "missed, with an error in a change of 0.63 eV, where 0.5 was allowed and predicting no change gives 1.03", "least_change_taken_as_resolved": "0.65 eV"}}, "failed": {"barrier for electrons": "an error in a change of 1.63 eV, against a bar of 0.50 and 1.60 for predicting no change"}}, "known_limit": "Against 12 measured cases on GaN and SiC, ten of this method's conduction edges were within about 0.8 eV, as often high as low. MgO's was about 3 eV too low, and that of an oxide of Al and Ti 1.5 eV too high. So a change in the barrier for electrons between insulators was no better than predicting none.", "caveats": ["By our own rule, a cell is partly crystallised if its cations' strongest Bragg peak is over half a perfect crystal's. Glassy ones have 0.15 to 0.4 of it, and some lie between.", "The hybrid's gaps of these glasses can miss those of real films by about 2 eV either way. Silica's is 9.9 eV against a measured 8.9 (Afanas'ev and Stesmans, 2000), and MgO's barriers on GaN are 2.3 eV for holes and 0.1 for electrons, against a measured 1.2 and 2.8 (Supardan and colleagues, 2019)."], "against_photoemission": "This very pair wasn't compared. In the check's SiO₂ on GaN, the barrier for holes is within 0.1 eV of the median of 2 series of measurements (whose values span 1.2 eV). Nitrogen moves the valence edge, and this design may miss by another amount.", "quench_ps": 13.8, "partly_crystallised": false, "strongest_bragg_peak_of_the_cations": 0.172, "barriers_ev": {"electrons": 3.487, "holes": 0.006}, "r2scan_gap_at_one_k_point_ev": 0.262, "largest_force_left_ev_angstrom": 0.091, "structure_from_learned_potential": {"lattice_angstrom": [[9.567, 5.524, 0.0], [-9.567, 5.524, 0.0], [0.0, 0.0, 47.678]], "sites_fractional": [["Ga", 0.0046, 0.5054, 0.5853], ["Ga", 0.1691, 0.8409, 0.5866], ["Ga", 0.0273, 0.001, 0.5903], ["Ga", 0.1695, 0.3367, 0.5859], ["Ga", 0.3429, 0.6684, 0.5876], ["Ga", 0.3254, 0.157, 0.5874], ["Ga", 0.4984, 0.496, 0.5889], ["Ga", 0.6771, 0.8533, 0.593], ["Ga", 0.4978, 0.0003, 0.5878], ["Ga", 0.6576, 0.3204, 0.5871], ["Ga", 0.8148, 0.647, 0.5921], ["Ga", 0.8443, 0.1711, 0.5893], ["N", 0.1731, 0.6718, 0.5747], ["N", 0.3368, 0.9984, 0.5716], ["N", 0.1682, 0.1737, 0.5735], ["N", 0.336, 0.5002, 0.5741], ["N", 0.5072, 0.8376, 0.5761], ["N", 0.4952, 0.3284, 0.5742], ["N", 0.6641, 0.6729, 0.5781], ["N", 0.851, 0.0045, 0.5774], ["N", 0.6716, 0.1616, 0.5755], ["N", 0.8291, 0.4919, 0.5759], ["N", 0.988, 0.817, 0.5772], ["N", 0.0049, 0.3389, 0.5741], ["Ga", 0.1685, 0.6681, 0.5336], ["Ga", 0.3341, 1.0, 0.5323], ["Ga", 0.1665, 0.167, 0.5331], ["Ga", 0.3341, 0.5, 0.5334], ["Ga", 0.5019, 0.8345, 0.5345], ["Ga", 0.4987, 0.3327, 0.5337], ["Ga", 0.6667, 0.6688, 0.5356], ["Ga", 0.8358, 0.9999, 0.5354], ["Ga", 0.6672, 0.1656, 0.5341], ["Ga", 0.8324, 0.4996, 0.5341], ["Ga", 0.9973, 0.8308, 0.5348], ["Ga", 0.0002, 0.3332, 0.5332], ["N", 0.0, 0.5, 0.5206], ["N", 0.1667, 0.8333, 0.5206], ["N", 0.0, 0.0, 0.5206], ["N", 0.1667, 0.3333, 0.5206], ["N", 0.3333, 0.6667, 0.5206], ["N", 0.3333, 0.1667, 0.5206], ["N", 0.5, 0.5, 0.5206], ["N", 0.6667, 0.8333, 0.5206], ["N", 0.5, 0.0, 0.5206], ["N", 0.6667, 0.3333, 0.5206], ["N", 0.8333, 0.6667, 0.5206], ["N", 0.8333, 0.1667, 0.5206], ["Ga", 0.0, 0.5, 0.4795], ["Ga", 0.1667, 0.8333, 0.4795], ["Ga", 0.0, 0.0, 0.4795], ["Ga", 0.1667, 0.3333, 0.4795], ["Ga", 0.3333, 0.6667, 0.4795], ["Ga", 0.3333, 0.1667, 0.4795], ["Ga", 0.5, 0.5, 0.4795], ["Ga", 0.6667, 0.8333, 0.4795], ["Ga", 0.5, 0.0, 0.4795], ["Ga", 0.6667, 0.3333, 0.4795], ["Ga", 0.8333, 0.6667, 0.4795], ["Ga", 0.8333, 0.1667, 0.4795], ["N", 0.1667, 0.6667, 0.4661], ["N", 0.3333, 1.0, 0.4661], ["N", 0.1667, 0.1667, 0.4661], ["N", 0.3333, 0.5, 0.4661], ["N", 0.5, 0.8333, 0.4661], ["N", 0.5, 0.3333, 0.4661], ["N", 0.6667, 0.6667, 0.4661], ["N", 0.8333, 1.0, 0.4661], ["N", 0.6667, 0.1667, 0.4661], ["N", 0.8333, 0.5, 0.4661], ["N", 0.0, 0.8333, 0.4661], ["N", 1.0, 0.3333, 0.4661], ["Ga", 0.1667, 0.6667, 0.4251], ["Ga", 0.3333, 1.0, 0.4251], ["Ga", 0.1667, 0.1667, 0.4251], ["Ga", 0.3333, 0.5, 0.4251], ["Ga", 0.5, 0.8333, 0.4251], ["Ga", 0.5, 0.3333, 0.4251], ["Ga", 0.6667, 0.6667, 0.4251], ["Ga", 0.8333, 1.0, 0.4251], ["Ga", 0.6667, 0.1667, 0.4251], ["Ga", 0.8333, 0.5, 0.4251], ["Ga", 0.0, 0.8333, 0.4251], ["Ga", 1.0, 0.3333, 0.4251], ["N", 0.0, 0.5, 0.4116], ["N", 0.1667, 0.8333, 0.4116], ["N", 0.0, 0.0, 0.4116], ["N", 0.1667, 0.3333, 0.4116], ["N", 0.3333, 0.6667, 0.4116], ["N", 0.3333, 0.1667, 0.4116], ["N", 0.5, 0.5, 0.4116], ["N", 0.6667, 0.8333, 0.4116], ["N", 0.5, 0.0, 0.4116], ["N", 0.6667, 0.3333, 0.4116], ["N", 0.8333, 0.6667, 0.4116], ["N", 0.8333, 0.1667, 0.4116], ["Ga", 0.0, 0.5, 0.3706], ["Ga", 0.1667, 0.8333, 0.3706], ["Ga", 0.0, 0.0, 0.3706], ["Ga", 0.1667, 0.3333, 0.3706], ["Ga", 0.3333, 0.6667, 0.3706], ["Ga", 0.3333, 0.1667, 0.3706], ["Ga", 0.5, 0.5, 0.3706], ["Ga", 0.6667, 0.8333, 0.3706], ["Ga", 0.5, 0.0, 0.3706], ["Ga", 0.6667, 0.3333, 0.3706], ["Ga", 0.8333, 0.6667, 0.3706], ["Ga", 0.8333, 0.1667, 0.3706], ["N", 0.1667, 0.6667, 0.3572], ["N", 0.3333, 1.0, 0.3572], ["N", 0.1667, 0.1667, 0.3572], ["N", 0.3333, 0.5, 0.3572], ["N", 0.5, 0.8333, 0.3572], ["N", 0.5, 0.3333, 0.3572], ["N", 0.6667, 0.6667, 0.3572], ["N", 0.8333, 1.0, 0.3572], ["N", 0.6667, 0.1667, 0.3572], ["N", 0.8333, 0.5, 0.3572], ["N", 0.0, 0.8333, 0.3572], ["N", 1.0, 0.3333, 0.3572], ["H", 0.3333, 1.0, 0.3358], ["H", 0.1667, 0.1667, 0.3358], ["H", 0.3333, 0.5, 0.3358], ["H", 0.5, 0.8333, 0.3358], ["H", 0.6667, 0.6667, 0.3358], ["H", 0.6667, 0.1667, 0.3358], ["H", 0.8333, 0.5, 0.3358], ["H", 0.0, 0.8333, 0.3358], ["H", 1.0, 0.3333, 0.3358], ["Ga", 0.9964, 0.498, 0.0009], ["Ga", 0.1643, 0.8275, 0.0011], ["Ga", 0.0072, 0.9997, 0.002], ["Ga", 0.1723, 0.3324, 0.0003], ["Ga", 0.3365, 0.6571, 0.0003], ["Ga", 0.3334, 0.1693, 0.9992], ["Ga", 0.5039, 0.4971, 0.9987], ["Ga", 0.6704, 0.8398, 0.9997], ["Ga", 0.4862, 0.9815, 0.9985], ["Ga", 0.6663, 0.3328, 0.0], ["Ga", 0.8336, 0.6816, 0.0022], ["Ga", 0.8315, 0.1641, 0.0022], ["N", 0.1678, 0.6597, 0.012], ["N", 0.3298, 0.9993, 0.0123], ["N", 0.1703, 0.1701, 0.0142], ["N", 0.3359, 0.4941, 0.014], ["N", 0.4957, 0.8272, 0.0145], ["N", 0.501, 0.3303, 0.0131], ["N", 0.6625, 0.6714, 0.015], ["N", 0.8399, 0.0027, 0.0134], ["N", 0.6591, 0.1578, 0.0115], ["N", 0.8339, 0.5055, 0.0123], ["N", 0.0058, 0.8346, 0.0165], ["N", 0.9996, 0.3326, 0.0128], ["Ga", 0.1677, 0.6662, 0.0543], ["Ga", 0.3332, 0.0005, 0.054], ["Ga", 0.1676, 0.1674, 0.055], ["Ga", 0.3345, 0.4995, 0.0546], ["Ga", 0.4997, 0.8326, 0.0547], ["Ga", 0.4997, 0.3334, 0.0542], ["Ga", 0.6654, 0.6674, 0.0549], ["Ga", 0.8338, 0.999, 0.0547], ["Ga", 0.6645, 0.1648, 0.054], ["Ga", 0.8333, 0.5013, 0.0544], ["Ga", 0.0007, 0.8334, 0.056], ["Ga", 0.0006, 0.3334, 0.0548], ["N", 0.0, 0.5, 0.0679], ["N", 0.1667, 0.8333, 0.0679], ["N", 0.0, 0.0, 0.0679], ["N", 0.1667, 0.3333, 0.0679], ["N", 0.3333, 0.6667, 0.0679], ["N", 0.3333, 0.1667, 0.0679], ["N", 0.5, 0.5, 0.0679], ["N", 0.6667, 0.8333, 0.0679], ["N", 0.5, 0.0, 0.0679], ["N", 0.6667, 0.3333, 0.0679], ["N", 0.8333, 0.6667, 0.0679], ["N", 0.8333, 0.1667, 0.0679], ["Ga", 0.0, 0.5, 0.1089], ["Ga", 0.1667, 0.8333, 0.1089], ["Ga", 0.0, 0.0, 0.1089], ["Ga", 0.1667, 0.3333, 0.1089], ["Ga", 0.3333, 0.6667, 0.1089], ["Ga", 0.3333, 0.1667, 0.1089], ["Ga", 0.5, 0.5, 0.1089], ["Ga", 0.6667, 0.8333, 0.1089], ["Ga", 0.5, 0.0, 0.1089], ["Ga", 0.6667, 0.3333, 0.1089], ["Ga", 0.8333, 0.6667, 0.1089], ["Ga", 0.8333, 0.1667, 0.1089], ["N", 0.1667, 0.6667, 0.1224], ["N", 0.3333, 1.0, 0.1224], ["N", 0.1667, 0.1667, 0.1224], ["N", 0.3333, 0.5, 0.1224], ["N", 0.5, 0.8333, 0.1224], ["N", 0.5, 0.3333, 0.1224], ["N", 0.6667, 0.6667, 0.1224], ["N", 0.8333, 1.0, 0.1224], ["N", 0.6667, 0.1667, 0.1224], ["N", 0.8333, 0.5, 0.1224], ["N", 0.0, 0.8333, 0.1224], ["N", 1.0, 0.3333, 0.1224], ["Ga", 0.1667, 0.6667, 0.1634], ["Ga", 0.3333, 1.0, 0.1634], ["Ga", 0.1667, 0.1667, 0.1634], ["Ga", 0.3333, 0.5, 0.1634], ["Ga", 0.5, 0.8333, 0.1634], ["Ga", 0.5, 0.3333, 0.1634], ["Ga", 0.6667, 0.6667, 0.1634], ["Ga", 0.8333, 1.0, 0.1634], ["Ga", 0.6667, 0.1667, 0.1634], ["Ga", 0.8333, 0.5, 0.1634], ["Ga", 0.0, 0.8333, 0.1634], ["Ga", 1.0, 0.3333, 0.1634], ["N", 0.0, 0.5, 0.1768], ["N", 0.1667, 0.8333, 0.1768], ["N", 0.0, 0.0, 0.1768], ["N", 0.1667, 0.3333, 0.1768], ["N", 0.3333, 0.6667, 0.1768], ["N", 0.3333, 0.1667, 0.1768], ["N", 0.5, 0.5, 0.1768], ["N", 0.6667, 0.8333, 0.1768], ["N", 0.5, 0.0, 0.1768], ["N", 0.6667, 0.3333, 0.1768], ["N", 0.8333, 0.6667, 0.1768], ["N", 0.8333, 0.1667, 0.1768], ["Ga", 0.0, 0.5, 0.2179], ["Ga", 0.1667, 0.8333, 0.2179], ["Ga", 0.0, 0.0, 0.2179], ["Ga", 0.1667, 0.3333, 0.2179], ["Ga", 0.3333, 0.6667, 0.2179], ["Ga", 0.3333, 0.1667, 0.2179], ["Ga", 0.5, 0.5, 0.2179], ["Ga", 0.6667, 0.8333, 0.2179], ["Ga", 0.5, 0.0, 0.2179], ["Ga", 0.6667, 0.3333, 0.2179], ["Ga", 0.8333, 0.6667, 0.2179], ["Ga", 0.8333, 0.1667, 0.2179], ["N", 0.1667, 0.6667, 0.2313], ["N", 0.3333, 1.0, 0.2313], ["N", 0.1667, 0.1667, 0.2313], ["N", 0.3333, 0.5, 0.2313], ["N", 0.5, 0.8333, 0.2313], ["N", 0.5, 0.3333, 0.2313], ["N", 0.6667, 0.6667, 0.2313], ["N", 0.8333, 1.0, 0.2313], ["N", 0.6667, 0.1667, 0.2313], ["N", 0.8333, 0.5, 0.2313], ["N", 0.0, 0.8333, 0.2313], ["N", 1.0, 0.3333, 0.2313], ["H", 0.3333, 1.0, 0.2527], ["H", 0.1667, 0.1667, 0.2527], ["H", 0.3333, 0.5, 0.2527], ["H", 0.5, 0.8333, 0.2527], ["H", 0.6667, 0.6667, 0.2527], ["H", 0.6667, 0.1667, 0.2527], ["H", 0.8333, 0.5, 0.2527], ["H", 0.0, 0.8333, 0.2527], ["H", 1.0, 0.3333, 0.2527], ["O", 0.6699, 0.7096, 0.9214], ["N", 0.3369, 0.3436, 0.9623], ["O", 0.3796, 0.6003, 0.8509], ["Si", 0.4417, 0.0392, 0.9379], ["O", 0.4467, 0.0173, 0.6244], ["N", 0.3525, 0.0576, 0.667], ["O", 0.2144, 0.1465, 0.9166], ["Si", 0.6028, 0.4282, 0.6411], ["N", 0.1532, 0.1484, 0.8185], ["Si", 0.8106, 0.1907, 0.7989], ["O", 0.6842, 0.3394, 0.9622], ["Si", 0.3086, 0.4682, 0.9469], ["Mg", 0.1849, 0.2866, 0.8921], ["O", 0.4637, 0.9251, 0.8207], ["O", 0.4237, 0.1441, 0.824], ["N", 0.8811, 0.2167, 0.628], ["Mg", 0.4728, 0.5817, 0.8835], ["N", 0.8507, 0.7808, 0.9671], ["O", 0.1466, 0.3298, 0.8526], ["Si", 0.062, 0.8585, 0.8412], ["N", 0.9383, 0.9363, 0.7793], ["Si", 0.8529, 0.8442, 0.7463], ["Si", 0.2035, 0.6594, 0.6389], ["O", 0.9486, 0.553, 0.7018], ["O", 0.3414, 0.2406, 0.8636], ["O", 0.0323, 0.2196, 0.7148], ["Si", 0.1135, 0.0197, 0.7915], ["N", 0.9086, 0.7336, 0.7376], ["Si", 0.7735, 0.7639, 0.8589], ["Si", 0.4957, 0.3252, 0.8786], ["O", 0.8908, 0.9543, 0.7204], ["O", 0.1199, 0.5841, 0.7733], ["O", 0.0102, 0.6071, 0.8994], ["N", 0.3983, 0.8976, 0.9584], ["O", 0.6529, 0.1195, 0.6616], ["O", 0.5686, 0.4855, 0.8708], ["Si", 0.5414, 0.7908, 0.7394], ["Si", 0.9782, 0.0742, 0.6982], ["Mg", 0.2086, 0.7749, 0.9275], ["Si", 0.154, 0.3477, 0.7311], ["Si", 0.4765, 0.7999, 0.9491], ["O", 0.1054, 0.7838, 0.9634], ["O", 0.3198, 0.3918, 0.7258], ["N", 0.3716, 0.6342, 0.9608], ["O", 0.68, 0.1804, 0.8165], ["Mg", 0.736, 0.3774, 0.7029], ["N", 0.6081, 0.097, 0.9255], ["Si", 0.5105, 0.0752, 0.8079], ["Si", 0.2261, 0.0106, 0.6938], ["O", 0.3207, 0.9894, 0.9135], ["Si", 0.1235, 0.6585, 0.8726], ["N", 0.4692, 0.4612, 0.6285], ["N", 0.6486, 0.7909, 0.8704], ["O", 0.1134, 0.5301, 0.8555], ["N", 0.166, 0.9854, 0.8659], ["O", 0.4862, 0.6783, 0.713], ["Si", 0.7239, 0.6531, 0.9471], ["Si", 0.0831, 0.5297, 0.6935], ["Mg", 0.5164, 0.7968, 0.8335], ["O", 0.0478, 0.7131, 0.8509], ["N", 0.0065, 0.2717, 0.9118], ["O", 0.0065, 0.3875, 0.6729], ["O", 0.3892, 0.7229, 0.7572], ["Si", 0.2891, 0.9777, 0.6356], ["N", 0.1934, 0.0255, 0.6154], ["Si", 0.0204, 0.359, 0.6403], ["N", 0.8976, 0.8487, 0.8352], ["Si", 0.0958, 0.4387, 0.7858], ["N", 0.4974, 0.0908, 0.7707], ["O", 0.2552, 0.8636, 0.7672], ["O", 0.1378, 0.3872, 0.9608], ["Si", 0.3495, 0.5297, 0.7066], ["O", 0.3999, 0.1448, 0.9563], ["Si", 0.3454, 0.4961, 0.6403], ["O", 0.5974, 0.5426, 0.9651], ["O", 0.6755, 0.8273, 0.8116], ["Si", 0.7214, 0.0435, 0.9418], ["Si", 0.6628, 0.8341, 0.9046], ["Si", 0.6371, 0.1027, 0.7486], ["O", 0.1993, 0.7995, 0.6287], ["O", 0.9518, 0.4454, 0.9537], ["O", 0.1271, 0.0829, 0.6892], ["O", 0.79, 0.3521, 0.911], ["O", 0.6928, 0.939, 0.6287], ["O", 0.9499, 0.3469, 0.8029], ["Si", 0.8889, 0.137, 0.8924], ["Si", 0.5403, 0.1764, 0.6567], ["O", 0.2325, 0.0885, 0.7676], ["Si", 0.0431, 0.1742, 0.8377], ["O", 0.4755, 0.3188, 0.9137], ["O", 0.3166, 0.04, 0.7226], ["O", 0.5067, 0.8009, 0.9151], ["O", 0.2218, 0.4851, 0.808], ["Si", 0.0168, 0.8623, 0.9535], ["N", 0.7702, 0.1184, 0.7684], ["N", 0.7912, 0.997, 0.9144], ["O", 0.2617, 0.7504, 0.8897], ["O", 0.1878, 0.653, 0.6721], ["O", 0.0905, 0.0177, 0.9667], ["O", 0.3189, 0.4652, 0.9129], ["O", 0.1728, 0.3638, 0.6304], ["O", 0.8543, 0.178, 0.9598], ["O", 0.5759, 0.277, 0.624], ["O", 0.89, 0.0997, 0.8191], ["Si", 0.238, 0.7191, 0.7559], ["O", 0.8347, 0.6962, 0.8799], ["O", 0.8698, 0.0632, 0.673], ["O", 0.6771, 0.2242, 0.7261], ["N", 0.5993, 0.3443, 0.6718], ["O", 0.1015, 0.8446, 0.6922], ["O", 0.9779, 0.1023, 0.8694], ["O", 0.7462, 0.5569, 0.6276], ["O", 0.6808, 0.7872, 0.7512], ["Si", 0.1823, 0.9967, 0.9008], ["Si", 0.2709, 0.1029, 0.8374], ["Si", 0.9896, 0.3215, 0.9432], ["Si", 0.0197, 0.7228, 0.7168], ["Si", 0.8371, 0.9175, 0.8077], ["Si", 0.8012, 0.43, 0.94], ["O", 0.5751, 0.9471, 0.732], ["N", 0.8152, 0.5842, 0.9316], ["Si", 0.6786, 0.2091, 0.8957], ["Si", 0.3322, 0.0257, 0.7566], ["O", 0.5748, 0.233, 0.8762], ["N", 0.3372, 0.64, 0.6276], ["O", 0.1594, 0.7122, 0.7263], ["Si", 0.7678, 0.0758, 0.6491], ["O", 0.1123, 0.3379, 0.7636], ["O", 0.3496, 0.4962, 0.6737], ["N", 0.6406, 0.9049, 0.9637], ["O", 0.7709, 0.162, 0.8771], ["N", 0.038, 0.855, 0.9173], ["Si", 0.2237, 0.4947, 0.8412], ["N", 0.1841, 0.5004, 0.7156], ["Si", 0.3575, 0.2476, 0.9375], ["O", 0.0521, 0.516, 0.626], ["N", 0.1659, 0.9372, 0.8145], ["Si", 0.9216, 0.684, 0.9054]]}, "structure_after_r2scan": {"lattice_angstrom": [[9.567, 5.524, 0.0], [-9.567, 5.524, 0.0], [0.0, 0.0, 47.678]], "sites_fractional": [["Ga", 0.0045, 0.5069, 0.5855], ["Ga", 0.1691, 0.8442, 0.5871], ["Ga", 0.0267, 0.0024, 0.5907], ["Ga", 0.1688, 0.3383, 0.5867], ["Ga", 0.3413, 0.6695, 0.5879], ["Ga", 0.3257, 0.1581, 0.5875], ["Ga", 0.4973, 0.4977, 0.5893], ["Ga", 0.6766, 0.8559, 0.5929], ["Ga", 0.4962, 0.9996, 0.5875], ["Ga", 0.6565, 0.3213, 0.5885], ["Ga", 0.8138, 0.6476, 0.5918], ["Ga", 0.8431, 0.1729, 0.5897], ["N", 0.1725, 0.6738, 0.5747], ["N", 0.3364, 0.0002, 0.5711], ["N", 0.1681, 0.1756, 0.5736], ["N", 0.3349, 0.5012, 0.5742], ["N", 0.5065, 0.8376, 0.5758], ["N", 0.4961, 0.3307, 0.5746], ["N", 0.6634, 0.6743, 0.578], ["N", 0.851, 0.0069, 0.5775], ["N", 0.6702, 0.1632, 0.5758], ["N", 0.8285, 0.4918, 0.5759], ["N", 0.9872, 0.8181, 0.577], ["N", 0.0049, 0.3404, 0.5743], ["Ga", 0.1685, 0.6686, 0.5339], ["Ga", 0.3339, 0.0001, 0.5322], ["Ga", 0.1665, 0.1675, 0.5334], ["Ga", 0.3338, 0.4999, 0.5337], ["Ga", 0.5017, 0.8344, 0.5346], ["Ga", 0.4988, 0.3328, 0.5341], ["Ga", 0.6665, 0.669, 0.5358], ["Ga", 0.8361, 0.0005, 0.5357], ["Ga", 0.667, 0.1661, 0.5345], ["Ga", 0.8321, 0.4993, 0.5343], ["Ga", 0.9972, 0.8308, 0.535], ["Ga", 0.0004, 0.3335, 0.5336], ["N", 0.0, 0.5, 0.5206], ["N", 0.1667, 0.8333, 0.5206], ["N", 0.0, 0.0, 0.5206], ["N", 0.1667, 0.3333, 0.5206], ["N", 0.3333, 0.6667, 0.5206], ["N", 0.3333, 0.1667, 0.5206], ["N", 0.5, 0.5, 0.5206], ["N", 0.6667, 0.8333, 0.5206], ["N", 0.5, 0.0, 0.5206], ["N", 0.6667, 0.3333, 0.5206], ["N", 0.8333, 0.6667, 0.5206], ["N", 0.8333, 0.1667, 0.5206], ["Ga", 0.0, 0.5, 0.4795], ["Ga", 0.1667, 0.8333, 0.4795], ["Ga", 0.0, 0.0, 0.4795], ["Ga", 0.1667, 0.3333, 0.4795], ["Ga", 0.3333, 0.6667, 0.4795], ["Ga", 0.3333, 0.1667, 0.4795], ["Ga", 0.5, 0.5, 0.4795], ["Ga", 0.6667, 0.8333, 0.4795], ["Ga", 0.5, 0.0, 0.4795], ["Ga", 0.6667, 0.3333, 0.4795], ["Ga", 0.8333, 0.6667, 0.4795], ["Ga", 0.8333, 0.1667, 0.4795], ["N", 0.1667, 0.6667, 0.4661], ["N", 0.3333, 1.0, 0.4661], ["N", 0.1667, 0.1667, 0.4661], ["N", 0.3333, 0.5, 0.4661], ["N", 0.5, 0.8333, 0.4661], ["N", 0.5, 0.3333, 0.4661], ["N", 0.6667, 0.6667, 0.4661], ["N", 0.8333, 1.0, 0.4661], ["N", 0.6667, 0.1667, 0.4661], ["N", 0.8333, 0.5, 0.4661], ["N", 0.0, 0.8333, 0.4661], ["N", 1.0, 0.3333, 0.4661], ["Ga", 0.1667, 0.6667, 0.4251], ["Ga", 0.3333, 1.0, 0.4251], ["Ga", 0.1667, 0.1667, 0.4251], ["Ga", 0.3333, 0.5, 0.4251], ["Ga", 0.5, 0.8333, 0.4251], ["Ga", 0.5, 0.3333, 0.4251], ["Ga", 0.6667, 0.6667, 0.4251], ["Ga", 0.8333, 1.0, 0.4251], ["Ga", 0.6667, 0.1667, 0.4251], ["Ga", 0.8333, 0.5, 0.4251], ["Ga", 0.0, 0.8333, 0.4251], ["Ga", 1.0, 0.3333, 0.4251], ["N", 0.0, 0.5, 0.4116], ["N", 0.1667, 0.8333, 0.4116], ["N", 0.0, 0.0, 0.4116], ["N", 0.1667, 0.3333, 0.4116], ["N", 0.3333, 0.6667, 0.4116], ["N", 0.3333, 0.1667, 0.4116], ["N", 0.5, 0.5, 0.4116], ["N", 0.6667, 0.8333, 0.4116], ["N", 0.5, 0.0, 0.4116], ["N", 0.6667, 0.3333, 0.4116], ["N", 0.8333, 0.6667, 0.4116], ["N", 0.8333, 0.1667, 0.4116], ["Ga", 0.0, 0.5, 0.3706], ["Ga", 0.1667, 0.8333, 0.3706], ["Ga", 0.0, 0.0, 0.3706], ["Ga", 0.1667, 0.3333, 0.3706], ["Ga", 0.3333, 0.6667, 0.3706], ["Ga", 0.3333, 0.1667, 0.3706], ["Ga", 0.5, 0.5, 0.3706], ["Ga", 0.6667, 0.8333, 0.3706], ["Ga", 0.5, 0.0, 0.3706], ["Ga", 0.6667, 0.3333, 0.3706], ["Ga", 0.8333, 0.6667, 0.3706], ["Ga", 0.8333, 0.1667, 0.3706], ["N", 0.1667, 0.6667, 0.3572], ["N", 0.3333, 1.0, 0.3572], ["N", 0.1667, 0.1667, 0.3572], ["N", 0.3333, 0.5, 0.3572], ["N", 0.5, 0.8333, 0.3572], ["N", 0.5, 0.3333, 0.3572], ["N", 0.6667, 0.6667, 0.3572], ["N", 0.8333, 1.0, 0.3572], ["N", 0.6667, 0.1667, 0.3572], ["N", 0.8333, 0.5, 0.3572], ["N", 0.0, 0.8333, 0.3572], ["N", 1.0, 0.3333, 0.3572], ["H", 0.3333, 1.0, 0.3358], ["H", 0.1667, 0.1667, 0.3358], ["H", 0.3333, 0.5, 0.3358], ["H", 0.5, 0.8333, 0.3358], ["H", 0.6667, 0.6667, 0.3358], ["H", 0.6667, 0.1667, 0.3358], ["H", 0.8333, 0.5, 0.3358], ["H", 0.0, 0.8333, 0.3358], ["H", 1.0, 0.3333, 0.3358], ["Ga", 0.9966, 0.4984, 0.9999], ["Ga", 0.1616, 0.8288, 0.9995], ["Ga", 0.0047, 0.0005, 0.0015], ["Ga", 0.1803, 0.3289, 0.997], ["Ga", 0.3329, 0.6578, 0.0001], ["Ga", 0.3355, 0.1641, 0.0007], ["Ga", 0.5033, 0.5031, 0.9997], ["Ga", 0.669, 0.8413, 0.9984], ["Ga", 0.4873, 0.9816, 0.9984], ["Ga", 0.6644, 0.3348, 0.9999], ["Ga", 0.8308, 0.6797, 0.0016], ["Ga", 0.8321, 0.1677, 0.001], ["N", 0.165, 0.6623, 0.0118], ["N", 0.329, 0.9959, 0.0132], ["N", 0.171, 0.1662, 0.014], ["N", 0.3332, 0.4948, 0.0139], ["N", 0.4944, 0.826, 0.0147], ["N", 0.4987, 0.333, 0.0133], ["N", 0.6624, 0.6725, 0.0151], ["N", 0.8375, 0.0044, 0.0129], ["N", 0.6595, 0.1613, 0.0115], ["N", 0.8335, 0.5051, 0.0123], ["N", 0.0026, 0.8346, 0.0157], ["N", 0.0038, 0.3332, 0.0114], ["Ga", 0.167, 0.6666, 0.0539], ["Ga", 0.3327, 0.9994, 0.0542], ["Ga", 0.1676, 0.1674, 0.0546], ["Ga", 0.3335, 0.4993, 0.0543], ["Ga", 0.4995, 0.8323, 0.0546], ["Ga", 0.4995, 0.3338, 0.0543], ["Ga", 0.6655, 0.6678, 0.0549], ["Ga", 0.8333, 0.9994, 0.0543], ["Ga", 0.6645, 0.1651, 0.0537], ["Ga", 0.8336, 0.5014, 0.0541], ["Ga", 0.0006, 0.8336, 0.0553], ["Ga", 0.0017, 0.3335, 0.0537], ["N", 0.0, 0.5, 0.0679], ["N", 0.1667, 0.8333, 0.0679], ["N", 0.0, 0.0, 0.0679], ["N", 0.1667, 0.3333, 0.0679], ["N", 0.3333, 0.6667, 0.0679], ["N", 0.3333, 0.1667, 0.0679], ["N", 0.5, 0.5, 0.0679], ["N", 0.6667, 0.8333, 0.0679], ["N", 0.5, 0.0, 0.0679], ["N", 0.6667, 0.3333, 0.0679], ["N", 0.8333, 0.6667, 0.0679], ["N", 0.8333, 0.1667, 0.0679], ["Ga", 0.0, 0.5, 0.1089], ["Ga", 0.1667, 0.8333, 0.1089], ["Ga", 0.0, 0.0, 0.1089], ["Ga", 0.1667, 0.3333, 0.1089], ["Ga", 0.3333, 0.6667, 0.1089], ["Ga", 0.3333, 0.1667, 0.1089], ["Ga", 0.5, 0.5, 0.1089], ["Ga", 0.6667, 0.8333, 0.1089], ["Ga", 0.5, 0.0, 0.1089], ["Ga", 0.6667, 0.3333, 0.1089], ["Ga", 0.8333, 0.6667, 0.1089], ["Ga", 0.8333, 0.1667, 0.1089], ["N", 0.1667, 0.6667, 0.1224], ["N", 0.3333, 1.0, 0.1224], ["N", 0.1667, 0.1667, 0.1224], ["N", 0.3333, 0.5, 0.1224], ["N", 0.5, 0.8333, 0.1224], ["N", 0.5, 0.3333, 0.1224], ["N", 0.6667, 0.6667, 0.1224], ["N", 0.8333, 1.0, 0.1224], ["N", 0.6667, 0.1667, 0.1224], ["N", 0.8333, 0.5, 0.1224], ["N", 0.0, 0.8333, 0.1224], ["N", 1.0, 0.3333, 0.1224], ["Ga", 0.1667, 0.6667, 0.1634], ["Ga", 0.3333, 1.0, 0.1634], ["Ga", 0.1667, 0.1667, 0.1634], ["Ga", 0.3333, 0.5, 0.1634], ["Ga", 0.5, 0.8333, 0.1634], ["Ga", 0.5, 0.3333, 0.1634], ["Ga", 0.6667, 0.6667, 0.1634], ["Ga", 0.8333, 1.0, 0.1634], ["Ga", 0.6667, 0.1667, 0.1634], ["Ga", 0.8333, 0.5, 0.1634], ["Ga", 0.0, 0.8333, 0.1634], ["Ga", 1.0, 0.3333, 0.1634], ["N", 0.0, 0.5, 0.1768], ["N", 0.1667, 0.8333, 0.1768], ["N", 0.0, 0.0, 0.1768], ["N", 0.1667, 0.3333, 0.1768], ["N", 0.3333, 0.6667, 0.1768], ["N", 0.3333, 0.1667, 0.1768], ["N", 0.5, 0.5, 0.1768], ["N", 0.6667, 0.8333, 0.1768], ["N", 0.5, 0.0, 0.1768], ["N", 0.6667, 0.3333, 0.1768], ["N", 0.8333, 0.6667, 0.1768], ["N", 0.8333, 0.1667, 0.1768], ["Ga", 0.0, 0.5, 0.2179], ["Ga", 0.1667, 0.8333, 0.2179], ["Ga", 0.0, 0.0, 0.2179], ["Ga", 0.1667, 0.3333, 0.2179], ["Ga", 0.3333, 0.6667, 0.2179], ["Ga", 0.3333, 0.1667, 0.2179], ["Ga", 0.5, 0.5, 0.2179], ["Ga", 0.6667, 0.8333, 0.2179], ["Ga", 0.5, 0.0, 0.2179], ["Ga", 0.6667, 0.3333, 0.2179], ["Ga", 0.8333, 0.6667, 0.2179], ["Ga", 0.8333, 0.1667, 0.2179], ["N", 0.1667, 0.6667, 0.2313], ["N", 0.3333, 1.0, 0.2313], ["N", 0.1667, 0.1667, 0.2313], ["N", 0.3333, 0.5, 0.2313], ["N", 0.5, 0.8333, 0.2313], ["N", 0.5, 0.3333, 0.2313], ["N", 0.6667, 0.6667, 0.2313], ["N", 0.8333, 1.0, 0.2313], ["N", 0.6667, 0.1667, 0.2313], ["N", 0.8333, 0.5, 0.2313], ["N", 0.0, 0.8333, 0.2313], ["N", 1.0, 0.3333, 0.2313], ["H", 0.3333, 1.0, 0.2527], ["H", 0.1667, 0.1667, 0.2527], ["H", 0.3333, 0.5, 0.2527], ["H", 0.5, 0.8333, 0.2527], ["H", 0.6667, 0.6667, 0.2527], ["H", 0.6667, 0.1667, 0.2527], ["H", 0.8333, 0.5, 0.2527], ["H", 0.0, 0.8333, 0.2527], ["H", 1.0, 0.3333, 0.2527], ["O", 0.6489, 0.7262, 0.9218], ["N", 0.2841, 0.3395, 0.9614], ["O", 0.3595, 0.6107, 0.8517], ["Si", 0.4162, 0.0433, 0.9397], ["O", 0.4396, 0.0057, 0.6232], ["N", 0.352, 0.0638, 0.6666], ["O", 0.1793, 0.1396, 0.9165], ["Si", 0.5978, 0.43, 0.6416], ["N", 0.1417, 0.1602, 0.8181], ["Si", 0.7981, 0.1992, 0.7984], ["O", 0.6582, 0.3528, 0.9623], ["Si", 0.2836, 0.4814, 0.9453], ["Mg", 0.1637, 0.2932, 0.8914], ["O", 0.4648, 0.9426, 0.8203], ["O", 0.4151, 0.1581, 0.8245], ["N", 0.8778, 0.2229, 0.6282], ["Mg", 0.4581, 0.5924, 0.8836], ["N", 0.8254, 0.7651, 0.9667], ["O", 0.1309, 0.3394, 0.8519], ["Si", 0.0541, 0.8736, 0.8404], ["N", 0.9293, 0.9451, 0.7786], ["Si", 0.8464, 0.8519, 0.746], ["Si", 0.2013, 0.6621, 0.6394], ["O", 0.9422, 0.5604, 0.7013], ["O", 0.318, 0.2484, 0.8641], ["O", 0.0328, 0.225, 0.7147], ["Si", 0.1067, 0.0318, 0.7913], ["N", 0.9005, 0.7399, 0.7368], ["Si", 0.7505, 0.7943, 0.8526], ["Si", 0.4661, 0.3257, 0.8812], ["O", 0.8842, 0.9591, 0.7196], ["O", 0.1113, 0.5908, 0.7719], ["O", 0.9462, 0.5884, 0.892], ["N", 0.3814, 0.9046, 0.9604], ["O", 0.6477, 0.1232, 0.6617], ["O", 0.545, 0.4859, 0.8747], ["Si", 0.5344, 0.8, 0.7392], ["Si", 0.9755, 0.0802, 0.698], ["Mg", 0.186, 0.7746, 0.9283], ["Si", 0.152, 0.3538, 0.7314], ["Si", 0.4624, 0.8114, 0.9495], ["O", 0.0857, 0.7844, 0.9627], ["O", 0.3186, 0.4001, 0.7262], ["N", 0.3601, 0.6455, 0.9604], ["O", 0.6728, 0.202, 0.8156], ["Mg", 0.7313, 0.3928, 0.7059], ["N", 0.5823, 0.1017, 0.9269], ["Si", 0.5033, 0.0919, 0.8079], ["Si", 0.2228, 0.0174, 0.6934], ["O", 0.2919, 0.9862, 0.9158], ["Si", 0.0806, 0.6504, 0.8707], ["N", 0.4651, 0.4628, 0.6287], ["N", 0.6271, 0.8104, 0.8703], ["O", 0.0881, 0.5347, 0.852], ["N", 0.1588, 0.9921, 0.8658], ["O", 0.4815, 0.6873, 0.7127], ["Si", 0.6912, 0.6507, 0.9457], ["Si", 0.0801, 0.5398, 0.6944], ["Mg", 0.4985, 0.8073, 0.8359], ["O", 0.0275, 0.7218, 0.8477], ["N", 0.9868, 0.2875, 0.9101], ["O", 0.0059, 0.3967, 0.6733], ["O", 0.3819, 0.7309, 0.7568], ["Si", 0.2902, 0.9786, 0.6355], ["N", 0.1929, 0.0234, 0.6147], ["Si", 0.0174, 0.3635, 0.6411], ["N", 0.9045, 0.8862, 0.8357], ["Si", 0.0881, 0.4466, 0.7851], ["N", 0.4871, 0.1012, 0.7707], ["O", 0.2432, 0.8707, 0.7656], ["O", 0.1183, 0.4261, 0.9572], ["Si", 0.3462, 0.5369, 0.7071], ["O", 0.3646, 0.1441, 0.9585], ["Si", 0.3424, 0.4988, 0.641], ["O", 0.5565, 0.5465, 0.9631], ["O", 0.6775, 0.8152, 0.8189], ["Si", 0.7047, 0.057, 0.942], ["Si", 0.6432, 0.8496, 0.9041], ["Si", 0.6275, 0.1071, 0.7492], ["O", 0.1928, 0.7991, 0.6289], ["O", 0.9228, 0.4585, 0.9523], ["O", 0.123, 0.088, 0.6879], ["O", 0.7629, 0.3483, 0.9115], ["O", 0.692, 0.947, 0.6279], ["O", 0.9395, 0.3547, 0.8009], ["Si", 0.868, 0.1488, 0.8918], ["Si", 0.5394, 0.1858, 0.6592], ["O", 0.2211, 0.0967, 0.7664], ["Si", 0.0299, 0.182, 0.8376], ["O", 0.4368, 0.3108, 0.9161], ["O", 0.3126, 0.05, 0.7221], ["O", 0.4873, 0.8173, 0.9154], ["O", 0.2136, 0.496, 0.8075], ["Si", 0.989, 0.8538, 0.9517], ["N", 0.7507, 0.1081, 0.77], ["N", 0.7733, 0.011, 0.9146], ["O", 0.2097, 0.7326, 0.8911], ["O", 0.1858, 0.659, 0.6724], ["O", 0.0574, 0.0101, 0.9644], ["O", 0.3016, 0.4753, 0.9119], ["O", 0.1694, 0.3665, 0.6306], ["O", 0.8407, 0.1939, 0.9591], ["O", 0.5672, 0.2745, 0.6252], ["O", 0.8755, 0.1079, 0.8186], ["Si", 0.231, 0.7271, 0.7553], ["O", 0.7992, 0.7123, 0.875], ["O", 0.8682, 0.0703, 0.6726], ["O", 0.6755, 0.2324, 0.727], ["N", 0.5998, 0.3534, 0.6728], ["O", 0.0985, 0.8515, 0.6916], ["O", 0.9604, 0.1155, 0.8693], ["O", 0.7399, 0.5529, 0.6264], ["O", 0.6738, 0.7969, 0.7514], ["Si", 0.1555, 0.9922, 0.9006], ["Si", 0.2602, 0.1141, 0.8374], ["Si", 0.9689, 0.3421, 0.9408], ["Si", 0.0139, 0.7308, 0.7164], ["Si", 0.8357, 0.9341, 0.8076], ["Si", 0.771, 0.4365, 0.9386], ["O", 0.5641, 0.9542, 0.7312], ["N", 0.7707, 0.5797, 0.927], ["Si", 0.6491, 0.2072, 0.8963], ["Si", 0.3237, 0.0352, 0.7564], ["O", 0.5405, 0.2292, 0.8784], ["N", 0.3341, 0.6417, 0.6277], ["O", 0.1532, 0.7151, 0.725], ["Si", 0.7639, 0.0816, 0.6493], ["O", 0.1066, 0.3445, 0.7635], ["O", 0.3469, 0.5003, 0.6742], ["N", 0.6271, 0.9193, 0.9646], ["O", 0.742, 0.1635, 0.8769], ["N", 0.0069, 0.8455, 0.9154], ["Si", 0.2064, 0.5038, 0.8407], ["N", 0.1803, 0.505, 0.7156], ["Si", 0.3128, 0.2391, 0.9387], ["O", 0.0504, 0.5193, 0.626], ["N", 0.1621, 0.9516, 0.8139], ["Si", 0.8756, 0.6808, 0.9]]}, "definitions": "The barrier for holes is the channel's valence edge less the insulator's, and that for electrons is the insulator's conduction edge less the channel's. By our own rule, the glass's valence edge passes over one filled level for every 20 anions, which in oxides usually puts it 0.2 to 0.7 eV under the highest, and with nitrogen can put it further. Its conduction edge passes over up to as many empty levels that are spread over fewer than ten atoms.", "run_times": ["r²SCAN and HSE06 on the channel's crystal (4 atoms): 11 s on 16 vCPUs (Intel Xeon).", "melt, quench and vibrations of the glass with PET-MAD, 6 runs (127 atoms): 2,541 to 2,855 s each on 4 vCPUs (AMD EPYC).", "r²SCAN relaxation of the glass in the DFT code, 6 runs (127 atoms): 111 to 355 s each on 16 vCPUs (AMD EPYC, Intel Xeon).", "levels of the glass in the DFT code, once with HSE06 and twice with dielectric-dependent PBE0, 6 runs (127 atoms): 191 to 591 s each on 16 vCPUs (AMD EPYC, Intel Xeon).", "melt and quench of the insulator on the channel with PET-MAD, 10 runs (306 atoms): 880 to 1,679 s each on 16 vCPUs (AMD EPYC, Intel Xeon).", "r²SCAN relaxation of the stack in the DFT code, 10 runs (396 atoms): 346 to 1,397 s each on 16 vCPUs (AMD EPYC, Intel Xeon)."]}